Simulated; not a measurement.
{"formula": "La6In2CO", "space_group": "Fm-3m", "property": "plasma frequency and Fermi velocity", "method": {"name": "r²SCAN", "program": "The DFT code and BoltzTraP2 26.3.1", "known_error": "In our tests on 28 metals, its plasma frequencies missed the measured ones by 13% in the median and were mostly too high, most of all in the magnets Fe and FeSn, at 1.7 and 2.6 times the measured."}, "notes": ["BoltzTraP2 interpolated the bands from 84 irreducible k-points. The sums over the Fermi surface are at 300 K, without spin–orbit coupling. The plasma frequency is Drude's, unscreened. All electrons are taken to have one mean free path λ, which isn't calculated. Correlations that make electrons heavier are left out."], "structure": {"cell": {"a": 10.34}, "sites": [["La", "24e", 0.2487, 0, 0], ["In", "8c", 0.25, 0.25, 0.25], ["C", "4a", 0, 0, 0], ["O", "4b", 0.5, 0.5, 0.5]], "relaxed_in": "r²SCAN", "starting_structure": "a calculated one from the Alexandria database"}, "values": {"plasma_frequency_eV": 3.07, "rms_fermi_velocity_1e5_m_per_s": 4.71, "resistivity_times_mean_free_path_1e-16_ohm_m2": 24.9}, "ground_state": {"method": "r²SCAN", "program": "dft", "energy_above_hull_meV_per_atom": 0, "magnetic_order": "none"}, "notes_on_the_results": {"notes": ["On their own k-mesh, these sums have 0.45 states per eV and atom at the Fermi level."]}, "run_times": {"this_property": ["r²SCAN single point with band energies, 2 runs (10 atoms, 6×6×6 k-mesh): 16 s (bands at 20 k-points) and 18 s (bands at 35 k-points) on 4 vCPUs (AMD EPYC).", "r²SCAN single point with band energies, 3 runs (10 atoms, 6×6×6 k-mesh): from 8 s (bands at 84 k-points) to 22 s (bands at 320 k-points) on 16 vCPUs (AMD EPYC), summing to 47 s.", "BoltzTraP2, band interpolation and Boltzmann transport, 3 runs (10 atoms, 5 bands): from 3 s (84 irreducible k-points) to 4 s (35 irreducible k-points) on 4 vCPUs (AMD EPYC), summing to 11 s.", "Together these used 16 vCPU-minutes."]}}